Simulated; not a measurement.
{"formula": "BaSrPd2P2", "space_group": "P-3m1", "property": "optical response and colour of a metal", "method": {"name": "r²SCAN", "program": "dft", "known_error": "In our tests on 21 metals, its reflectance near 633 nm missed the measured one by 4 percentage points in the median, but by 19 to 28 in copper, TiN and AuAl₂, and in an earlier test by 38 in VN."}, "notes": ["The spectrum is that of independent particles, without local fields or spin–orbit coupling. The free electrons' damping isn't calculated, but taken as 0.1 eV. The transitions between bands are smeared by 0.1 eV, and their lifetimes, which would smooth peaks and dips, are left out.", "The lowest plasmon is taken as the first energy at which ε₁ rises through zero with an ε₂ under 2, or under 5 if that zero is sharp. The strongest peak of energy loss can lie far higher."], "values": {"unscreened_plasma_energy_of_free_electrons_eV": 4.58, "least_unscreened_plasma_energy_over_polarisations_eV": 0.81, "polarisation_of_plasmon_and_onset": "across c", "lowest_plasmon_eV": 3.25, "interband_onset_eV": null, "width_of_clear_window_above_plasmon_eV": 0.0, "reflectance_percent": {"450 nm": 44, "550 nm": 36, "633 nm": 50, "650 nm": 51}, "permittivity_at_633_nm": {"ε1": -0.01, "ε2": 5.7}, "dip_in_reflectance": {"wavelength_nm": 530, "reflectance_percent": 35}, "interband_ε2": {"0.5 eV": 0.57, "0.75 eV": 7.3, "1 eV": 22, "1.25 eV": 10, "1.5 eV": 6.5, "2 eV": 5.2, "3 eV": 4.1, "5 eV": 6.0}, "plasmonic_quality_−ε1/ε2_at_633_nm": 0.0, "colour_CIELAB": {"L*": 70, "a*": 12, "b*": -4, "C*": 12}, "sunlight_absorbed_by_an_opaque_piece_percent": 48, "daylight_through_a_10_nm_film_percent": 49, "width_of_hyperbolic_range_eV": 0.76, "absorption_of_a_small_sphere_in_water_um2_per_um3": {"400 to 700 nm": 34, "700 to 1350 nm": 5.3}, "mean_interband_ε2_from_800_to_2500_nm": 10}, "structure": {"cell": {"a": 4.173, "c": 9.236}, "sites": [["Ba", "1a", 0, 0, 0], ["Sr", "1b", 0, 0, 0.5], ["Pd", "2d", "1/3", "2/3", 0.2605], ["P", "2d", "1/3", "2/3", 0.7396]], "relaxed_in": "r²SCAN", "starting_structure": "a calculated one from the Alexandria database"}, "ground_state": {"method": "r²SCAN", "program": "dft", "energy_above_hull_meV_per_atom": 18, "magnetic_order": "none"}, "notes_on_the_results": {"notes": ["A reflectance is a flat surface's at normal incidence, and the colour is that of its mirror reflection in daylight. They and ε are means over polarisations. The film is free-standing, and the sunlight is AM1.5G. The sphere is far smaller than the wavelength, and a value for a range is a mean over photon energy. The dip is the lowest clear local minimum from 390 to 750 nm, and its place is only rough.", "The crystal is so anisotropic that the film is calculated from the whole tensor of ε, and not from its mean. The film's value is the daylight that passes through flat grains which are much wider than the wavelength, averaged over all their orientations, for unpolarised light that falls face on. A single crystal 10 nm thick would pass 46 to 55%, depending on its orientation. A film whose grains are far smaller than its thickness would pass 49%, by Bruggeman's effective medium. We haven't tested either model of the grains against a measured film, and grains of a size between them can give a value outside both.", "The free electrons' plasma energy is 4.58 eV (5.6 across c and 0.8 along c). The plasmon is given for light polarised across c, where the crystal conducts best. With the transitions between bands, the lowest plasmon lies at 3.25 eV, where that polarisation's ε₁ rises through zero and ε₂, with the free electrons' part, is 1.7. By axis, the lowest plasmons are: 3.25 eV across c and none under 8 eV (a zero at 0.28 eV is too damped) along c.", "Up to 8 eV, the mean ε₂ of the transitions between bands has local peaks of 22 at 1.0 eV, 8.2 at 2.5 eV, 5.5 at 3.4 eV and 7.3 at 4.5 eV. For light polarised across c, the ε₂ of the transitions between bands is already over 1 at 0.3 eV, the lowest energy that is looked at, so no onset is given. It is over 1 at the plasmon, so no clear window, in which it would stay under 1, opens there.", "At 633 nm, by axis, ε is −5.3 + 5.8i across c and 11 + 5.5i along c. Depending on the polarisation, it reflects 59% across c and 32% along c, a contrast of 28 points by the unrounded values.", "Between 0.5 and 5 eV, a small sphere of it in water absorbs with its most prominent peak at 2.96 eV, where its cross-section for each volume is 60 μm² per μm³ and ε is −2.1 + 3.1i for the polarisation that absorbs most. The sphere's plasmon needs ε₁ near −3.5 and a small ε₂.", "From 1.12 eV to 1.88 eV the crystal is hyperbolic: ε₁ is negative for one polarisation and positive for another, and in both larger in size than ε₂. The loss matters least at 1.44 eV, where ε is −15 + 9.9i across c and 11 + 3.2i along c. Its lower end is set by the negative ε₁, and just beyond it ε is −26 + 27i across c. Its upper end is set by the negative ε₁, and just beyond it ε is −6.0 + 6.0i across c. The next widest such range is from 0.36 to 0.76 eV."]}, "run_times": {"this_property": ["r²SCAN single point with independent-particle optics (6 atoms, 540 k-points, 94 bands, k·p interpolation between the k-points): 58 s on 4 vCPUs (AMD EPYC)."]}}